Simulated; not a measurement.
{"formula": "AgTaO3", "space_group": "R3c", "property": "relaxed structure and ground state", "method": {"name": "B3LYP", "program": "dft", "in_general": "The crystal is relaxed with density functional theory in a plane-wave PAW code, using B3LYP, a hybrid functional that was fitted to molecules, with a fifth of exact exchange, with spin. DFT starts from a learned potential's guess (PET-MAD or PET-OMat) where that lies near the starting structure, and from the starting structure too where the guess goes far. A few collinear magnetic orders are tried wherever a moment survives, and the relaxation keeps the starting symmetry unless such an order lowers it. All this is at 0 K, for perfectly ordered crystals, without zero-point energy, spin–orbit coupling, a Hubbard U or long-range dispersion forces. Here r²SCAN relaxes each crystal first and searches its magnetic orders. B3LYP then relaxes it again on a coarser k-mesh, and its energy is corrected to the usual mesh by the change that r²SCAN shows between the two. In HSE06, where we tested it, that leaves an error of about 2 meV per atom in an insulator, and up to 20 in a metal. Where both functionals give a crystal no moments and a gap of over 0.15 eV, and r²SCAN shows that the coarser mesh displaces its structure, that is corrected in the same way."}, "structure": {"cell": {"a": 5.586, "c": 13.915}, "sites": [["Ag", "6a", 0, 0, 0], ["Ta", "6a", 0, 0, 0.2521], ["O", "18b", -0.0002, 0.4496, 0.4944]], "relaxed_in": "B3LYP", "starting_structure": "a measured one from the Crystallography Open Database", "before_relaxation": {"space_group": "R3c", "cell": {"a": 5.528, "c": 13.716}, "sites": [["Ag", "6a", 0, 0, 0], ["Ta", "6a", 0, 0, 0.2492], ["O", "18b", 0.0097, 0.4499, 0.4982]]}}, "values": {"volume_Å3_per_atom": 12.53, "density_g_per_cm3": 8.92, "formation_energy_eV_per_atom": -2.247, "band_gap_eV": 4.05, "least_direct_gap_eV": 4.12, "magnetic_order": "none"}, "measured": ["Measured at an unlisted temperature: a = 5.528 Å and c = 13.716 Å (Zeitschrift für Kristallographie 177, 53, 1986; COD 8103400). The relaxed volume is 3.6% larger. In the measured cell, the relaxed fractional coordinates put every atom within 0.07 Å of its measured place."], "notes_on_the_results": {"notes": ["Relaxed AgTaO₃: space group R3c, 10 atoms in the primitive cell, 12.53 Å³ per atom, 8.92 g/cm³", "Neighbours: Ag has 9 O (3 at 2.51, 3 at 2.78 and 3 at 2.90 Å) [3 more O at 3.08 Å]. Ta has 6 O (3 at 1.95 and 3 at 2.07 Å) [TaO₆ octahedron, angles 86 to 94°]. O has 2 Ta at 1.95 and 2.07 Å (163° apart) and 3 Ag (1 at 2.51, 1 at 2.78 and 1 at 2.90 Å). The shortest Ag–Ta distance is 3.42 Å, Ag–Ag 3.97 Å and Ta–Ta 3.97 Å.", "Formation energy: −2.247 eV per atom, from fcc Ag (space group Fm-3m), bcc Ta (space group Im-3m) and O₂ molecules.", "Magnetism: no moments.", "r²SCAN had relaxed the crystal to 12.12 Å³ per atom.", "Band gap (B3LYP): 4.05 eV, indirect, from a point near k = (0.53, 0, 0.11) to the zone-boundary point k = (0, 0.5, 1). The least direct gap is 4.12 eV, at the zone-boundary point k = (0, 0.5, 1). On this structure r²SCAN's gap is 2.60 eV, and its least direct gap is 2.68 eV. Here k is in the reciprocal axes of the conventional cell."]}, "run_times": {"this_calculation": ["r²SCAN single point, 3 runs (10 atoms): from 3 s (50 k-points) to 6 s (7×7×7 k-mesh) on 4 vCPUs (AMD EPYC), summing to 15 s.", "r²SCAN relaxation (10 atoms, 4×4×4 k-mesh, 6 steps): 8 s on 4 vCPUs (AMD EPYC).", "r²SCAN relaxation (10 atoms, 7×7×7 k-mesh, 2 steps): 8 s on 16 vCPUs (AMD EPYC).", "B3LYP relaxation (10 atoms, 50 k-points, 6 steps): 26 s on 16 vCPUs (AMD EPYC).", "r²SCAN single point with band energies, 2 runs (10 atoms, 4×4×4 k-mesh): 6 s (bands at 29 k-points) and 9 s (bands at 62 k-points) on 4 vCPUs (AMD EPYC).", "B3LYP single point with band energies (10 atoms, 4×4×4 k-mesh, bands at 3 k-points): 33 s on 16 vCPUs (Intel Xeon).", "Together these used 20 vCPU-minutes."]}}